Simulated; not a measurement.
{"formula": "Ga2Te3", "space_group": "Cc", "property": "second-order optical susceptibility", "method": {"name": "r²SCAN perturbation theory to third order, for the electrons at low frequency with the ions held, on the structure from r²SCAN+rVV10", "program": "The DFT code, with our own scripts for the figures over directions", "known_error": "In our tests on CdTe, ZnGeP₂, GaAs and ZnO, whose gaps in r²SCAN are under 1.5 eV, the largest entries were 1.2, 1.2, 1.35 and 3.2 times those measured with infrared light (ZnO's by Zu et al., arXiv:2304.14532), and a smaller entry was far rougher."}, "notes": ["The response has local fields but no excitons, and keeps r²SCAN's own gap, which is about 1.0 eV on its k-mesh, though a mesh can miss the band edges.", "d is half of χ⁽²⁾, in Voigt's notation with x along a, y along b and z normal to both. Symmetry, and Kleinman's at low frequency, gives the entries that aren't listed, and all change sign in the inverted crystal.", "A powder's d is Kurtz and Perry's root mean square over orientations, which ignores phase matching. The largest d is a size, without its sign.", "The values leave out spin–orbit coupling.", "The remaining notes are on the crystal's structure and ground state.", "Without spin–orbit coupling, a narrow gap in r²SCAN+rVV10 of a compound of Sb, Te, Hg or Tl can be too wide as well as too narrow.", "With spin–orbit coupling a gap in r²SCAN+rVV10 is usually too narrow, so it needn't be nearer the real one than the gap without."], "values": {"powder_d_pm_per_V": 149, "largest_d_with_pump_and_harmonic_polarised_alike_pm_per_V": 293, "light_polarised_for_that_d": "at θ = 1° from z and φ = 0° from x", "d_pm_per_V": {"d33": 293, "d12": 121, "d11": -94.2, "d32": -86.2, "d31": -69.3, "d13": 5.21}, "refractive_indices_for_light_polarised": {"along b": 3.1, "at θ = 75° from z and φ = 0° from x": 3.109, "at θ = 15° from z and φ = 180° from x": 3.246}, "miller_ratio_pm_per_V": 0.208}, "structure": {"cell": {"a": 7.231, "b": 12.634, "c": 7.21, "beta": 108.83}, "sites": [["Ga", "4a", 0, 0.0866, 0], ["Ga", "4a", 0.0283, 0.2497, 0.5032], ["Te", "4a", 0.1275, 0.4176, 0.3581], ["Te", "4a", 0.1384, 0.2637, 0.8915], ["Te", "4a", 0.1697, 0.0772, 0.3873]], "relaxed_in": "r²SCAN+rVV10", "starting_structure": "a calculated one from the Materials Project"}, "ground_state": {"method": "r²SCAN+rVV10", "program": "dft", "energy_above_hull_meV_per_atom": 0, "magnetic_order": "none"}, "notes_on_the_results": {"notes": ["Miller's ratio is the powder's d over the cube of the mean linear susceptibility. The run bounds its own numerical error at 0.22 pm/V in an entry of d."]}, "run_times": {"this_property": ["r²SCAN DFPT Raman tensors and χ⁽²⁾ with their ground state (10 atoms, 4×4×4 k-mesh, 8×8×8 k-mesh for the density and further k-points of its own for the field's response): 23 min on 16 vCPUs (AMD EPYC)."]}}